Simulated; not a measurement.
{"formula": "TiBrCl", "space_group": "Pmn2_1", "property": "refractive index and optical absorption", "method": {"name": "r²SCAN+U+rVV10 by independent particles, moved to HSE06's gap, without excitons, local fields, phonons or spin–orbit coupling", "program": "dft", "known_error": "We have no test on magnets, and in our tests on 54 other crystals with direct gaps over 1.2 eV, it missed the refractive index measured below the gap by 3% on average."}, "notes": ["In a magnet one shift for all transitions is crude, and those within an ion's own shell, which colour many such crystals, are missing. Its magnetic order, with its orbitals, has less symmetry than the given structure, and so adds to any difference between polarisations. Domains, or warmth, would average that part out. Local fields would lower the index and the absorption most for light polarised perpendicular to its layers. In our tests on four layered semiconductors, that index less the one within the layers was 0.2 to 0.6 too high, so a large birefringence may be half the real one, and a small one many times too small or of the wrong sign.", "The onsets share the error of HSE06's gap. In our tests on 44 magnetic insulators of 3d metals, HSE06 missed the measured gap, mostly an edge of absorption, by 0.7 eV on average, and was usually too wide.", "The remaining notes are on the crystal's structure and ground state.", "In our tests on five chlorides and bromides, the gap in r²SCAN with a U was up to 1.5 eV too narrow.", "r²SCAN+U+rVV10 can choose the wrong magnetic order, or give one to a crystal that really has none."], "caution": "Some of these results are doubtful; see the notes after them.", "values": {"refractive_index_at_long_wavelengths": 1.94, "electronic_permittivity": 3.74, "refractive_index_at_589_nm": 2.01, "refractive_index_at_589_nm_by_polarisation": {"along a": 2.04, "along b": 2.08, "along c": 1.9}, "birefringence_at_long_wavelengths": 0.118, "birefringence_at_589_nm": 0.183, "abbe_number": null, "onset_of_direct_absorption_at_1_per_μm_eV": 2.73, "onset_above_band_gap_eV": 0.1, "onset_of_direct_absorption_at_10_per_μm_eV": 2.85, "direct_absorption_at_589_nm_per_μm": 0, "efficiency_of_an_ideal_solar_cell_0.5_μm_thick_by_direct_absorption_percent": 6.7}, "structure": {"cell": {"a": 3.802, "b": 6.575, "c": 12.144}, "sites": [["Ti", "2a", 0, -0.0752, -0.0024], ["Ti", "2a", 0, 0.5647, 0.5], ["Br", "2a", 0, 0.2641, 0.8715], ["Br", "2a", 0, 0.903, 0.626], ["Cl", "2a", 0, 0.2381, 0.3859], ["Cl", "2a", 0, 0.5974, 0.1117]], "relaxed_in": "r²SCAN+U+rVV10 (U = 1.4 eV on Ti)", "starting_structure": "a calculated one from the Open Quantum Materials Database"}, "ground_state": {"method": "r²SCAN+U+rVV10", "program": "dft", "energy_above_hull_meV_per_atom": 4, "magnetic_order": "antiferromagnetic"}, "notes_on_the_results": {"notes": ["Every transition is moved up by 0.54 eV, which makes the least direct gap 2.72 eV, as in HSE06. The band gap in HSE06 is 2.63 eV, and without phonons nothing is absorbed between the two.", "The transition across r²SCAN+U+rVV10's least direct gap is forbidden or nearly so: its Kane energy 2|p|²/m is under 0.01 eV. No transition at that point up to 3.0 eV higher has a mean Kane energy of 1 eV.", "Some polarisation reaches 1 per μm at 2.72 eV, but from 3.28 to 3.48 eV none does, and only at 3.82 eV do they all. By axis, it is first reached at 2.73 eV along a, 2.72 eV along b and 3.82 eV along c. In between, the strongest absorption falls back to 0.07 per μm, at 3.40 eV.", "Up to 10 eV, the mean ε₂, smoothed by 0.1 eV, has peaks of 1.2 at 2.9 eV, 0.94 at 3.9 eV, 0.86 at 5.0 eV and 5.6 at 7.5 eV.", "The mean index rises by 0.0979 from 656 to 486 nm, for an Abbe number of 10.3, which doesn't count, since the crystal absorbs at or near those wavelengths.", "Sunlight (AM1.5G) offers 4.7 mA/cm² above the band gap of 2.63 eV, of which a film 500 nm thick on a mirror, with no reflection at its front, absorbs 3.1 by direct transitions. With only the radiative loss of a perfect absorber with that gap, a film's efficiency would be 6.7%.", "The order of its spins splits polarisations that the given structure makes alike, so the spread of the onsets is unsure, and the birefringence may owe something to that order.", "A weaker band lies below the main absorption, and the onset at 1 per μm may be either's.", "The remaining notes are on the crystal's structure and ground state.", "The crystal's relaxation moved far from the starting structure."]}, "run_times": {"this_property": ["HSE06 single point with band energies (24 atoms, 12 k-points, bands at 5 k-points, spin-polarised): 2.5 min on 16 vCPUs (Intel Xeon).", "r²SCAN+U+rVV10 single point with independent-particle optics (24 atoms, 60 k-points, 30-point k-mesh for the optics, 254 bands, k·p interpolation between the k-points, spin-polarised): 4.1 min on 16 vCPUs (Intel Xeon).", "r²SCAN+U+rVV10 single point with independent-particle optics (24 atoms, 60 k-points, 1 k-point for the optics, 82 empty bands, spin-polarised): 94 s on 16 vCPUs (Intel Xeon).", "Together these used 2.2 vCPU-hours."]}}